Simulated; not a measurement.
{"series": "HfO2 with n Ba on cation sites and n anion vacancies, in a cell of 32 formula units, stress-free", "what_changes": "the number n", "about": "These values are gathered from the members' own records, and the series may have further members that aren't given here. A pair of members is compared in the methods that have both. The methods disagree on it if two put it in opposite orders, each by more than any stated margin, and it's otherwise too close to tell if one is within that margin. Signs are counted likewise. A percentage is null where the mean size is within the margin. Agreement between methods doesn't show that they're right.", "quantities": [{"quantity": "the monoclinic (P2₁/c) phase's energy over the polar phase's, in meV per formula unit", "methods_and_checks": ["DFT, from structures that the learned potential PET-MAD proposed. Each semilocal functional has its own relaxations, and any other method is a single point on those of r²SCAN+rVV10. The nearest checks against measurements follow, for r²SCAN+rVV10. The tetragonal phase's energy over the monoclinic's at 0 K, against the heats of that change in hot HfO2 and ZrO2: 28% too high on 2 values (mark 30%); the change is 98% off. This missed our marks. Whether the dopants with which one lab found a high remanent polarisation (Y, La, Sr, Ba, Nd, Sm and Er) favour polar over monoclinic HfO2, at 6.25%, more than those with a low one (Al, Ga, In, Mg, Co and Ni): 42 of 42 pairs go the right way. This met our marks. The order within either group wasn't tested. Which way HfO2's phases move with more Y, Sr, Ba, Mg or Ce, against experiment: 5 of 6 go the right way. This met our marks. The wrong one is Mg's."], "members": [{"member": "n = 0 (Hf32O64)", "r²SCAN+rVV10": -44.2, "r²SCAN": -61.7, "PBEsol": -60.8, "LDA": -49.6, "HSE06": -69.3, "RPA@r²SCAN": -45.1}, {"member": "n = 1 (Hf31BaO63)", "r²SCAN+rVV10": -28.9, "r²SCAN": -45.0, "PBEsol": -44.2, "LDA": -33.2, "HSE06": -52.6}, {"member": "n = 2 (Hf30Ba2O62)", "r²SCAN": -14.8, "PBEsol": -12.0, "LDA": 2.9, "HSE06": -26.4}, {"member": "n = 3 (Hf29Ba3O61)", "note": "Its own record lists a doubt. Of two searches for the stress-free polar phase, before any neutral vacancy was added, the less distorted cell was kept, which lay 13% of the way to another phase or variant. The other, at 27%, was 37 meV per formula unit lower in r²SCAN+rVV10.", "r²SCAN": -60.8, "HSE06": -68.2}]}, {"quantity": "the tetragonal (P4₂/nmc) phase's energy over the polar phase's, in meV per formula unit", "methods_and_checks": ["DFT, from structures that the learned potential PET-MAD proposed. Each semilocal functional has its own relaxations, and any other method is a single point on those of r²SCAN+rVV10. The nearest checks against measurements follow, for r²SCAN+rVV10. The tetragonal phase's energy over the monoclinic's at 0 K, against the heats of that change in hot HfO2 and ZrO2: 28% too high on 2 values (mark 30%); the change is 98% off. This missed our marks. Whether the dopants with which one lab found a high remanent polarisation (Y, La, Sr, Ba, Nd, Sm and Er) favour polar over monoclinic HfO2, at 6.25%, more than those with a low one (Al, Ga, In, Mg, Co and Ni): 42 of 42 pairs go the right way. This met our marks. The order within either group wasn't tested. Which way HfO2's phases move with more Y, Sr, Ba, Mg or Ce, against experiment: 5 of 6 go the right way. This met our marks. The wrong one is Mg's."], "members": [{"member": "n = 0 (Hf32O64)", "r²SCAN+rVV10": 81.3, "r²SCAN": 82.7, "PBEsol": 75.3, "LDA": 68.3, "HSE06": 77.2, "RPA@r²SCAN": 74.4}, {"member": "n = 1 (Hf31BaO63)", "note": "Its own record lists a doubt. The cell that is listed as tetragonal is so only on average. It has distorted with the cell's own period, and only 55% of the Hf and Zr that could have eight bonds keep them. An undistorted tetragonal phase would lie higher.", "r²SCAN+rVV10": 56.7, "r²SCAN": 58.3, "PBEsol": 49.7, "LDA": 43.8, "HSE06": 51.2}, {"member": "n = 2 (Hf30Ba2O62)", "note": "Its own record lists a doubt. The cell that is listed as tetragonal is so only on average. It has distorted with the cell's own period, and only 31% of the Hf and Zr that could have eight bonds keep them. An undistorted tetragonal phase would lie higher.", "r²SCAN": 2.3, "PBEsol": -2.8, "LDA": -5.7, "HSE06": -6.7}, {"member": "n = 3 (Hf29Ba3O61)", "note": "Its own record lists a doubt. Of two searches for the stress-free polar phase, before any neutral vacancy was added, the less distorted cell was kept, which lay 13% of the way to another phase or variant. The other, at 27%, was 37 meV per formula unit lower in r²SCAN+rVV10. The cell that is listed as tetragonal is so only on average. It has distorted with the cell's own period, and only 33% of the Hf and Zr that could have eight bonds keep them. An undistorted tetragonal phase would lie higher.", "r²SCAN": -67.7, "HSE06": -75.3}]}, {"quantity": "the polar phase's gap, in eV", "methods_and_checks": ["DFT, from structures that the learned potential PET-MAD proposed. Each semilocal functional has its own relaxations, and any other method is a single point on those of r²SCAN+rVV10. The gap counts a defect's level. The nearest checks against measurements follow. The HSE06 gap, against a film of Hf0.5Zr0.5O2: 6% too high on 1 value (mark 10%). This met our marks."], "members": [{"member": "n = 0 (Hf32O64)", "r²SCAN+rVV10": 4.98, "r²SCAN": 4.98, "PBEsol": 4.38, "LDA": 4.37, "HSE06": 6.14, "G₀W₀@r²SCAN": 6.47}, {"member": "n = 1 (Hf31BaO63)", "r²SCAN+rVV10": 4.49, "r²SCAN": 4.52, "PBEsol": 3.93, "LDA": 3.9, "HSE06": 5.58}, {"member": "n = 2 (Hf30Ba2O62)", "r²SCAN+rVV10": 4.37, "r²SCAN": 4.41, "PBEsol": 3.81, "LDA": 3.78, "HSE06": 5.44}, {"member": "n = 3 (Hf29Ba3O61)", "note": "Its own record lists a doubt. Of two searches for the stress-free polar phase, before any neutral vacancy was added, the less distorted cell was kept, which lay 13% of the way to another phase or variant. The other, at 27%, was 37 meV per formula unit lower in r²SCAN+rVV10.", "r²SCAN+rVV10": 3.97, "r²SCAN": 4.02, "PBEsol": 3.53, "LDA": 3.5, "HSE06": 5.06}], "agreement": {"margin": 0.03, "all methods": {"on_each_member's_sign": {"agree": 4, "disagree": 0}, "on_each_pair's_order": {"agree": 6, "disagree": 0}}, "r²SCAN against r²SCAN+rVV10": {"on_each_member's_sign": {"agree": 4, "disagree": 0}, "on_each_pair's_order": {"agree": 6, "disagree": 0}, "mean_difference": 0.03, "mean_absolute_difference_as_percent_of_the_mean_size": 0.7, "mean_absolute_difference_in_changes_between_members_as_percent_of_their_mean_size": 5.1}, "PBEsol against r²SCAN+rVV10": {"on_each_member's_sign": {"agree": 4, "disagree": 0}, "on_each_pair's_order": {"agree": 6, "disagree": 0}, "mean_difference": -0.54, "mean_absolute_difference_as_percent_of_the_mean_size": 12.1, "mean_absolute_difference_in_changes_between_members_as_percent_of_their_mean_size": 15.2}, "LDA against r²SCAN+rVV10": {"on_each_member's_sign": {"agree": 4, "disagree": 0}, "on_each_pair's_order": {"agree": 6, "disagree": 0}, "mean_difference": -0.565, "mean_absolute_difference_as_percent_of_the_mean_size": 12.7, "mean_absolute_difference_in_changes_between_members_as_percent_of_their_mean_size": 13.3}, "HSE06 against r²SCAN+rVV10": {"on_each_member's_sign": {"agree": 4, "disagree": 0}, "on_each_pair's_order": {"agree": 6, "disagree": 0}, "mean_difference": 1.1, "mean_absolute_difference_as_percent_of_the_mean_size": 24.8, "mean_absolute_difference_in_changes_between_members_as_percent_of_their_mean_size": 8.6}}}, {"quantity": "the barrier to uniform reversal by the tetragonal structure, in meV per formula unit", "methods_and_checks": ["DFT, from structures that the learned potential PET-MAD proposed. Each semilocal functional has its own relaxations, and any other method is a single point on those of r²SCAN+rVV10. A barrier is its top over the starting state, so it leaves out the larger climb from any lower structure on the way. Barriers have no measured values. The nearest checks against measurements follow, for r²SCAN+rVV10. The steepest slope of a uniform reversal's energy against its polarisation, on the route where it's least, against the coercive fields along c of (111) HfO2 films with Ce, Y or Zr: 7.7 times as large on 5 values (mark 50%). This missed our marks. Films switch by nuclei and moving walls."], "members": [{"member": "n = 0 (Hf32O64)", "r²SCAN+rVV10": 85.6, "r²SCAN": 84.6, "PBEsol": 79.8, "LDA": 78.9, "HSE06": 80.2, "RPA@r²SCAN": 83.9}, {"member": "n = 1 (Hf31BaO63)", "r²SCAN+rVV10": 85.6, "r²SCAN": 81.6, "PBEsol": 77.4, "LDA": 78.3, "HSE06": 75.1}, {"member": "n = 2 (Hf30Ba2O62)", "note": "No value, as the reversed state relaxed to a structure nearer to the tetragonal phase."}, {"member": "n = 3 (Hf29Ba3O61)", "note": "Its own record lists a doubt. Of two searches for the stress-free polar phase, before any neutral vacancy was added, the less distorted cell was kept, which lay 13% of the way to another phase or variant. The other, at 27%, was 37 meV per formula unit lower in r²SCAN+rVV10.", "r²SCAN+rVV10": 68.7, "r²SCAN": 64.6, "PBEsol": 55.3, "LDA": 56.3, "HSE06": 53.5}], "agreement": {"margin": 2.0, "all methods": {"on_each_member's_sign": {"agree": 3, "disagree": 0}, "on_each_pair's_order": {"agree": 2, "disagree": 0, "too_close_to_tell": 1}}, "r²SCAN against r²SCAN+rVV10": {"on_each_member's_sign": {"agree": 3, "disagree": 0}, "on_each_pair's_order": {"agree": 2, "disagree": 0, "too_close_to_tell": 1}, "mean_difference": -3.03, "mean_absolute_difference_as_percent_of_the_mean_size": 3.8, "mean_absolute_difference_in_changes_between_members_as_percent_of_their_mean_size": 18.3}, "PBEsol against r²SCAN+rVV10": {"on_each_member's_sign": {"agree": 3, "disagree": 0}, "on_each_pair's_order": {"agree": 2, "disagree": 0, "too_close_to_tell": 1}, "mean_difference": -9.13, "mean_absolute_difference_as_percent_of_the_mean_size": 11.4, "mean_absolute_difference_in_changes_between_members_as_percent_of_their_mean_size": 45.0}, "LDA against r²SCAN+rVV10": {"on_each_member's_sign": {"agree": 3, "disagree": 0}, "on_each_pair's_order": {"agree": 2, "disagree": 0, "too_close_to_tell": 1}, "mean_difference": -8.8, "mean_absolute_difference_as_percent_of_the_mean_size": 11.0, "mean_absolute_difference_in_changes_between_members_as_percent_of_their_mean_size": 33.7}, "HSE06 against r²SCAN+rVV10": {"on_each_member's_sign": {"agree": 3, "disagree": 0}, "on_each_pair's_order": {"agree": 2, "disagree": 0, "too_close_to_tell": 1}, "mean_difference": -10.4, "mean_absolute_difference_as_percent_of_the_mean_size": 13.0, "mean_absolute_difference_in_changes_between_members_as_percent_of_their_mean_size": 58.0}}}, {"quantity": "the barrier to uniform reversal across the cation planes, in meV per formula unit", "methods_and_checks": ["DFT, from structures that the learned potential PET-MAD proposed. Each semilocal functional has its own relaxations, and any other method is a single point on those of r²SCAN+rVV10. A barrier is its top over the starting state, so it leaves out the larger climb from any lower structure on the way. Barriers have no measured values. The nearest checks against measurements follow, for r²SCAN+rVV10. The steepest slope of a uniform reversal's energy against its polarisation, on the route where it's least, against the coercive fields along c of (111) HfO2 films with Ce, Y or Zr: 7.7 times as large on 5 values (mark 50%). This missed our marks. Films switch by nuclei and moving walls."], "members": [{"member": "n = 0 (Hf32O64)", "r²SCAN+rVV10": 167.7, "r²SCAN": 182.0, "PBEsol": 170.5, "LDA": 166.2, "HSE06": 200.1, "RPA@r²SCAN": 180.2}, {"member": "n = 1 (Hf31BaO63)", "r²SCAN+rVV10": 158.1, "r²SCAN": 169.7, "PBEsol": 157.8, "LDA": 154.3, "HSE06": 185.2}, {"member": "n = 2 (Hf30Ba2O62)", "r²SCAN+rVV10": 139.2, "r²SCAN": 147.6, "PBEsol": 137.7, "LDA": 137.0, "HSE06": 159.7}, {"member": "n = 3 (Hf29Ba3O61)", "note": "Its own record lists a doubt. Of two searches for the stress-free polar phase, before any neutral vacancy was added, the less distorted cell was kept, which lay 13% of the way to another phase or variant. The other, at 27%, was 37 meV per formula unit lower in r²SCAN+rVV10. On the route across the cation planes, in r²SCAN+rVV10, r²SCAN, PBEsol and LDA, an atom ends on another site than its own, as when it fills a vacancy. That hop is part of the route's energies and of the charge that it moves.", "r²SCAN+rVV10": 101.8, "r²SCAN": 108.4, "PBEsol": 102.2, "LDA": 102.3, "HSE06": 116.5}], "agreement": {"margin": 2.0, "all methods": {"on_each_member's_sign": {"agree": 4, "disagree": 0}, "on_each_pair's_order": {"agree": 6, "disagree": 0}}, "r²SCAN against r²SCAN+rVV10": {"on_each_member's_sign": {"agree": 4, "disagree": 0}, "on_each_pair's_order": {"agree": 6, "disagree": 0}, "mean_difference": 10.2, "mean_absolute_difference_as_percent_of_the_mean_size": 7.2, "mean_absolute_difference_in_changes_between_members_as_percent_of_their_mean_size": 12.1}, "PBEsol against r²SCAN+rVV10": {"on_each_member's_sign": {"agree": 4, "disagree": 0}, "on_each_pair's_order": {"agree": 6, "disagree": 0}, "mean_difference": 0.35, "mean_absolute_difference_as_percent_of_the_mean_size": 0.9, "mean_absolute_difference_in_changes_between_members_as_percent_of_their_mean_size": 6.3}, "LDA against r²SCAN+rVV10": {"on_each_member's_sign": {"agree": 4, "disagree": 0}, "on_each_pair's_order": {"agree": 6, "disagree": 0}, "mean_difference": -1.75, "mean_absolute_difference_as_percent_of_the_mean_size": 1.4, "mean_absolute_difference_in_changes_between_members_as_percent_of_their_mean_size": 6.3}, "HSE06 against r²SCAN+rVV10": {"on_each_member's_sign": {"agree": 4, "disagree": 0}, "on_each_pair's_order": {"agree": 6, "disagree": 0}, "mean_difference": 23.7, "mean_absolute_difference_as_percent_of_the_mean_size": 16.7, "mean_absolute_difference_in_changes_between_members_as_percent_of_their_mean_size": 27.6}}}, {"quantity": "the barrier on the lowest free path found, in meV per formula unit", "methods_and_checks": ["DFT, from structures that the learned potential PET-MAD proposed. Each semilocal functional has its own relaxations, and any other method is a single point on those of r²SCAN+rVV10. A barrier is its top over the starting state, so it leaves out the larger climb from any lower structure on the way. On a free path the rows of atoms needn't reverse in step, so its barrier depends on the cell's size. The main method is r²SCAN+rVV10. The other methods have only the saddle that is highest in the main one. Barriers have no measured values. The nearest checks against measurements follow, for r²SCAN+rVV10. The steepest slope of a uniform reversal's energy against its polarisation, on the route where it's least, against the coercive fields along c of (111) HfO2 films with Ce, Y or Zr: 7.7 times as large on 5 values (mark 50%). This missed our marks. Films switch by nuclei and moving walls."], "members": [{"member": "n = 0 (Hf32O64)", "r²SCAN+rVV10": 60.9, "r²SCAN": 65.4, "PBEsol": 60.0, "LDA": 59.7}, {"member": "n = 1 (Hf31BaO63)", "r²SCAN+rVV10": 55.4, "r²SCAN": 59.3, "PBEsol": 54.2, "LDA": 53.8, "HSE06": 64.6}, {"member": "n = 2 (Hf30Ba2O62)", "note": "Not every route had a reversed state to search towards.", "r²SCAN+rVV10": 23.8, "r²SCAN": 28.7, "PBEsol": 25.0, "LDA": 23.2, "HSE06": 33.1}, {"member": "n = 3 (Hf29Ba3O61)", "note": "The free path began as the route across the cation planes. Its own record lists a doubt. Of two searches for the stress-free polar phase, before any neutral vacancy was added, the less distorted cell was kept, which lay 13% of the way to another phase or variant. The other, at 27%, was 37 meV per formula unit lower in r²SCAN+rVV10. On the route across the cation planes, in r²SCAN+rVV10, r²SCAN, PBEsol and LDA, an atom ends on another site than its own, as when it fills a vacancy. That hop is part of the route's energies and of the charge that it moves.", "PBEsol": 3.2, "LDA": 4.3, "HSE06": 3.3}]}, {"quantity": "the polarisation that reverses by the tetragonal structure, in μC/cm²", "methods_and_checks": ["DFT, from structures that the learned potential PET-MAD proposed. Each semilocal functional has its own relaxations, and any other method is a single point on those of r²SCAN+rVV10. The nearest checks against measurements follow, for r²SCAN+rVV10. The polarisation by the tetragonal route, against spontaneous ones inferred from Y-doped HfO2 films: 12% off on 3 values (mark 20%). This met our marks. That polarisation, against √3 times the remanent one of (111) HfO2 films with Ce, Y or Zr: 2.1 times as large on 5 values (mark 20%); the changes are 46% off; 2 of 2 go the right way. This missed our marks. A remanent value counts only the part of a film that is polar and switches."], "members": [{"member": "n = 0 (Hf32O64)", "r²SCAN+rVV10": 53.9, "r²SCAN": 52.2, "PBEsol": 54.4, "LDA": 56.9}, {"member": "n = 1 (Hf31BaO63)", "r²SCAN+rVV10": 48.6, "r²SCAN": 46.7, "PBEsol": 49.0, "LDA": 51.3}, {"member": "n = 2 (Hf30Ba2O62)", "note": "No value, as the reversed state relaxed to a structure nearer to the tetragonal phase."}, {"member": "n = 3 (Hf29Ba3O61)", "note": "Its own record lists a doubt. Of two searches for the stress-free polar phase, before any neutral vacancy was added, the less distorted cell was kept, which lay 13% of the way to another phase or variant. The other, at 27%, was 37 meV per formula unit lower in r²SCAN+rVV10.", "r²SCAN+rVV10": 39.8, "r²SCAN": 38.1, "PBEsol": 39.5, "LDA": 40.2}], "agreement": {"margin": 0.3, "all methods": {"on_each_member's_sign": {"agree": 3, "disagree": 0}, "on_each_pair's_order": {"agree": 3, "disagree": 0}}, "r²SCAN against r²SCAN+rVV10": {"on_each_member's_sign": {"agree": 3, "disagree": 0}, "on_each_pair's_order": {"agree": 3, "disagree": 0}, "mean_difference": -1.77, "mean_absolute_difference_as_percent_of_the_mean_size": 3.7, "mean_absolute_difference_in_changes_between_members_as_percent_of_their_mean_size": 1.4}, "PBEsol against r²SCAN+rVV10": {"on_each_member's_sign": {"agree": 3, "disagree": 0}, "on_each_pair's_order": {"agree": 3, "disagree": 0}, "mean_difference": 0.2, "mean_absolute_difference_as_percent_of_the_mean_size": 0.8, "mean_absolute_difference_in_changes_between_members_as_percent_of_their_mean_size": 5.7}, "LDA against r²SCAN+rVV10": {"on_each_member's_sign": {"agree": 3, "disagree": 0}, "on_each_pair's_order": {"agree": 3, "disagree": 0}, "mean_difference": 2.03, "mean_absolute_difference_as_percent_of_the_mean_size": 4.3, "mean_absolute_difference_in_changes_between_members_as_percent_of_their_mean_size": 18.4}}}, {"quantity": "the polarisation that reverses across the cation planes, in μC/cm²", "methods_and_checks": ["DFT, from structures that the learned potential PET-MAD proposed. Each semilocal functional has its own relaxations, and any other method is a single point on those of r²SCAN+rVV10. The nearest checks against measurements follow, for r²SCAN+rVV10. The polarisation by the tetragonal route, against spontaneous ones inferred from Y-doped HfO2 films: 12% off on 3 values (mark 20%). This met our marks. That polarisation, against √3 times the remanent one of (111) HfO2 films with Ce, Y or Zr: 2.1 times as large on 5 values (mark 20%); the changes are 46% off; 2 of 2 go the right way. This missed our marks. A remanent value counts only the part of a film that is polar and switches."], "members": [{"member": "n = 0 (Hf32O64)", "r²SCAN+rVV10": 68.2, "r²SCAN": 69.3, "PBEsol": 67.7}, {"member": "n = 1 (Hf31BaO63)", "r²SCAN+rVV10": 64.8, "r²SCAN": 66.3, "PBEsol": 64.9, "LDA": 64.4}, {"member": "n = 2 (Hf30Ba2O62)", "r²SCAN+rVV10": 61.2, "r²SCAN": 62.9, "PBEsol": 61.6, "LDA": 61.0}, {"member": "n = 3 (Hf29Ba3O61)", "note": "Its own record lists a doubt. Of two searches for the stress-free polar phase, before any neutral vacancy was added, the less distorted cell was kept, which lay 13% of the way to another phase or variant. The other, at 27%, was 37 meV per formula unit lower in r²SCAN+rVV10. On the route across the cation planes, in r²SCAN+rVV10, r²SCAN, PBEsol and LDA, an atom ends on another site than its own, as when it fills a vacancy. That hop is part of the route's energies and of the charge that it moves.", "r²SCAN+rVV10": 64.7, "r²SCAN": 66.2, "PBEsol": 65.3, "LDA": 64.9}]}]}